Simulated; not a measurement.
{"formula": "SrZn2Al6", "space_group": "P4/mmm", "property": "orbital make-up of the electronic states", "method": {"name": "r²SCAN, with Löwdin's projections of the states", "program": "our DFT code", "known_error": "In our tests on 61 crystals, our DFT code and VASP agreed within 0.05 eV on a centre and 1 point on a share nine times in ten, but another choice of orbitals often changes a share by 10 to 60% of itself, and typically moves a centre by 0.1 eV, or by 0.3 for an early metal's d and 0.7 for a metal's p."}, "notes": ["Our DFT code projects the states on free atoms' orbitals, made orthogonal by Löwdin's method, and our own script averages over energy, so counts and shares are approximate.", "A shell's centre is the mean energy of the middle 80% of its filled states, over all its element's atoms, and its marks are the means around their 10% and 90% points. Its count includes its share of the bonds, so a formally empty shell has one too.", "In our tests against measurement (in arXiv:1505.05245 and arXiv:2007.11150), r²SCAN put the d states of Zn and Cd 1.6 to 3.2 eV too high.", "Energies are from the Fermi level, and states are counted down to −17 eV. A shell may have gaps between its marks, so its centre is a mean and needn't be a level. Weight in a distant band can pull a mark far out, and the centre too.", "Densities of states are of both spins, and are converged to about 5%, except beside narrow peaks and in dips. Those at the Fermi level are averaged over about 0.1 eV, so beside a steep edge they take in its tail.", "The rest of the states lies in shells that aren't named, such as most elements' outer s, or in no orbital, as between the atoms. Most metals' empty p shells aren't projected on, so their neighbours' counts and shares take in part of that weight.", "The empty d shell of Sr is projected on for the shares, and not for the counts.", "The d shell of Sr is wide enough to take in part of the neighbours' states, so its weight at the Fermi level can be too high."], "structure": {"cell": {"a": 4.108, "c": 9.833}, "sites": [["Sr", "1a", 0, 0, 0], ["Zn", "2h", 0.5, 0.5, 0.1325], ["Al", "1b", 0, 0, 0.5], ["Al", "1d", 0.5, 0.5, 0.5], ["Al", "4i", 0, 0.5, 0.2992]], "relaxed_in": "r²SCAN", "starting_structure": "a calculated one from the Alexandria database"}, "values": {"filled_shells": {"Zn 3d": {"electrons_per_atom": 9.9, "centre_eV": -7.72, "lower_mark_eV": -8.0, "upper_mark_eV": -7.4}, "Al 3p": {"electrons_per_atom": 2.3, "centre_eV": -3.89, "lower_mark_eV": -8.3, "upper_mark_eV": -0.6}}, "states_at_the_fermi_level_per_eV_per_atom": 0.43, "mean_states_per_eV_per_atom_in_ranges_from_the_fermi_level": {"−1.5 to 0 eV": 0.37, "−0.3 to 0 eV": 0.45, "0 to 0.3 eV": 0.38, "0 to 1.5 eV": 0.37}, "shares_at_the_fermi_level_percent": {"Al 3p": 53, "Sr 4d": 13, "Zn 3d": 1, "the rest": 34}, "states_at_the_fermi_level_per_eV_per_atom_of_its_element": {"Sr 4d": 0.5, "Zn 3d": 0.01, "Al 3p": 0.34}}, "ground_state": {"method": "r²SCAN", "program": "our DFT code", "energy_above_hull_meV_per_atom": 63, "magnetic_order": "none"}, "notes_on_the_results": {"notes": ["Within 1.5 eV of the Fermi level the density of states, per eV and atom and averaged over about 0.1 eV, is highest (0.46) at −0.30 eV. Within 1.5 eV of the Fermi level it is lowest (0.28) at −0.80 eV."]}, "run_times": {"this_property": ["Our DFT code, r²SCAN single point with density of states, 2 runs (9 atoms, 324 k-points, 1,792-point k-mesh for the density of states): 9 to 10 s each on 16 vCPUs (AMD EPYC).", "Of these, the runs added for the analysis of the shells (methods run: r²SCAN) used 2.4 vCPU-minutes.", "Of these, the runs added for the analysis of the Fermi level (methods run: r²SCAN) used 2.7 vCPU-minutes.", "A calculation may also rest on runs that weren't added for it."]}}